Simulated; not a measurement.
{"formula": "MnSe3O9", "space_group": "Cc", "property": "relaxed structure and formation energy", "method": {"name": "r²SCAN+U (U = 1.7 eV on Mn)", "program": "dft", "known_error": "On oxides and halides with a U in our tests, it missed measured formation enthalpies by 0.03 eV per atom and volumes by 1% on average. Its competing phases and elements may have used any of our builds. Put on one zero, their energies agreed within 0.13 meV per atom in nine of ten, but about one magnetic run in fifty ended in another state."}, "notes": ["A learned potential took the relaxation's first steps, and DFT finished it. No distortion of lower symmetry was looked for, except any that an order of spins or orbitals brings, so the crystal may be unstable against one.", "The hull is built from a list of measured and predicted phases of these elements, in the same method. Most of those were relaxed by a learned potential and then loosely by DFT, which in a few left the potential's cell as it was.", "The energies of the metals with a U, and of O₂, F₂ and Cl₂, each have a shift that is fitted to measured formation enthalpies.", "A label such as Se1 counts that element's sites, in the structure's order.", "The formation energy is relative to Mn's fitted energy, trigonal Se and O₂'s fitted energy.", "Our list of phases has no other structure of this formula, so none was compared.", "Its gap is called direct or indirect in the zone of the magnetic cell, which is twice as large as the crystal's primitive cell and folds its bands.", "In our tests on oxides of divalent Mn or Ni, the gap in r²SCAN with a U was mostly too narrow, by up to 1.8 eV.", "r²SCAN+U can choose the wrong magnetic order, or give one to a crystal that really has none."], "caution": "Some of these results are doubtful; see the notes after them.", "structure": {"cell": {"a": 13.895, "b": 7.491, "c": 9.715, "beta": 125.8}, "sites": [["Mn", "4a", 0, 0.1983, 0], ["Se", "4a", 0.1374, 0.4302, 0.8209], ["Se", "4a", 0.2675, 0.0062, 0.7844], ["Se", "4a", 0.3542, 0.3526, 0.7009], ["O", "4a", 0.0486, 0.3294, 0.8536], ["O", "4a", 0.0577, 0.4294, 0.1656], ["O", "4a", 0.1357, -0.0028, 0.1055], ["O", "4a", 0.2138, 0.3748, 0.537], ["O", "4a", 0.2773, 0.1175, 0.9327], ["O", "4a", 0.3263, 0.1913, 0.3306], ["O", "4a", 0.3645, 0.1211, 0.7422], ["O", "4a", 0.383, 0.4584, 0.8662], ["O", "4a", 0.4528, 0.3901, 0.6667]], "relaxed_in": "r²SCAN+U (U = 1.7 eV on Mn)", "before_relaxation": {"source": "a calculated one from the Alexandria database", "space_group": "Cc", "cell": {"a": 14.141, "b": 7.558, "c": 10.128, "beta": 124.5}, "sites": [["Mn", "4a", 0, 0.2069, 0], ["Se", "4a", 0.1392, 0.4374, 0.8294], ["Se", "4a", 0.2632, 0.0057, 0.7706], ["Se", "4a", 0.3553, 0.3575, 0.7004], ["O", "4a", 0.0444, 0.3395, 0.8521], ["O", "4a", 0.0668, 0.4234, 0.177], ["O", "4a", 0.1409, 0.0222, 0.0936], ["O", "4a", 0.2159, 0.3874, 0.5555], ["O", "4a", 0.2547, 0.1319, 0.8943], ["O", "4a", 0.3306, 0.1846, 0.3427], ["O", "4a", 0.363, 0.1201, 0.7335], ["O", "4a", 0.3933, 0.458, 0.8678], ["O", "4a", 0.4467, 0.3936, 0.6523]]}}, "values": {"formation_energy_eV_per_atom": -0.908, "energy_above_hull_meV_per_atom": 116, "band_gap_eV": 2.24, "gap_is_direct": true, "least_direct_gap_eV": 2.24, "density_g_per_cm3": 3.53, "volume_Å3_per_atom": 15.77, "magnetic_order": "antiferromagnetic", "kind_of_order_is_decided_in_this_method": true, "net_moment_μB_per_formula_unit": 0.0, "dimensions_of_bonding": 3, "is_polar": true, "nearest_neighbours_Å": {"Se–O": 1.6, "Mn–O": 2.14}, "neighbours": {"Mn": "6 O at 2.14 to 2.26 Å [MnO₆ octahedron, angles 76 to 113°]", "Se1": "3 O (2 at 1.63 and 1 at 2.25 Å, the nearest two 107° apart)", "Se2": "4 O (3 at 1.60 to 1.63 and 1 at 1.84 Å)", "Se3": "4 O at 1.61 to 1.77 Å [SeO₄ tetrahedron, angles 102 to 117°]", "O1, O2, O3, O6, O8 and O9": "1 Se at 1.61 to 1.63 Å and 1 Mn at 2.14 to 2.26 Å (Se–O–Mn 130 to 163°)", "O4": "2 Se at 1.65 and 2.25 Å (128° apart)", "O5": "1 Se at 1.60 Å", "O7": "2 Se at 1.77 and 1.84 Å (123° apart)"}, "lowest_mixture_of_other_formulas": [{"formula": "Mn(SeO3)2", "space_group": "P2_1/c", "share_of_atoms": 0.692, "formation_energy_eV_per_atom": -1.211, "structure_is_from": "the Materials Project"}, {"formula": "SeO2", "space_group": "P4_2/mbc", "share_of_atoms": 0.231, "formation_energy_eV_per_atom": -0.803, "structure_is_from": "the Materials Project"}, {"formula": "O2", "share_of_atoms": 0.077}], "energy_above_that_mixture_meV_per_atom": 116}, "notes_on_the_results": {"notes": ["In a separate calculation of its elastic constants at 0 K, a strain lowered the structure's energy, so it came out mechanically unstable. These values are for it undistorted.", "Through its 6 O, Mn shares corners with 6 Se. Through its 3 O, Se1 shares corners with 2 Mn and 1 Se (Se–O–Se 128°). Through its 4 O, Se2 shares corners with 2 Mn and 1 Se (Se–O–Se 123°). Through its 4 O, Se3 shares corners with 2 Mn and 2 Se (Se–O–Se 123 to 128°).", "Occupations of the d shells' natural orbitals, out of 1 for each spin, with U = 1.7 eV on Mn: Mn, majority 1.00, 0.99 × 2, 0.98 × 2 and minority 0.08, 0.07, 0.03, 0.02 × 2."]}, "run_times": {"relaxation_and_ground_state": ["The learned potential PET-OMat, first guess at the structure, which DFT may not use (26 atoms): 10 s on 4 vCPUs (AMD EPYC).", "r²SCAN+U single point, 17 runs (spin-polarised): from 11 s (26 atoms, 30 k-points, light settings) to 1.9 min (52 atoms, 64 k-points) on 16 vCPUs, summing to 7.4 min.", "r²SCAN+U relaxation (26 atoms, 3×3×3 k-mesh, spin-polarised, 12 steps): 62 s on 16 vCPUs (AMD EPYC).", "r²SCAN+U single point with band energies, 2 runs (52 atoms, 64 k-points, spin-polarised): 2.5 min (bands at 17 k-points) and 3.5 min (bands at 65 k-points) on 16 vCPUs (AMD EPYC).", "Together these used 3.9 vCPU-hours."]}}